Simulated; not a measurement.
{"formula": "SrPtCd", "space_group": "Pnma", "property": "electric field gradients and quadrupole couplings", "method": {"name": "r²SCAN", "program": "dft", "known_error": "These runs use's own PAW data, which differ from the ground state's."}, "notes": ["The gradients are for atoms at rest. Vzz is the tensor's principal value of largest size. A coupling is the size of eQVzz/h, for the isotope's tabulated quadrupole moment Q (Stone, IAEA, INDC(NDS)-0833, 2021).", "Spin–orbit coupling is left out, which can move the gradients at and beside Pt. In our tests it moved some heavy elements' by next to nothing, and Bi's in Bi₂Se₃ by over half.", "We haven't compared a gradient at Pt with measurement, so the known error doesn't cover it."], "caution": "Some of these results are doubtful; see the notes after them.", "values": {"sites": {"Sr": {"Vzz_1e21_V_per_m2": 3.11, "asymmetry": 0.01, "isotope": "87Sr", "quadrupole_coupling_size_MHz": 22.9, "highest_NQR_line_MHz": 3.82}, "Pt": {"Vzz_1e21_V_per_m2": -14.8, "asymmetry": 0.94, "Vzz_axis": "towards a neighbouring Cd"}, "Cd": {"Vzz_1e21_V_per_m2": -3.49, "asymmetry": 0.46}}}, "structure": {"cell": {"a": 7.545, "b": 4.483, "c": 8.608}, "sites": [["Sr", "4c", 0.0287, 0.25, 0.1812], ["Pt", "4c", 0.2711, 0.25, 0.8782], ["Cd", "4c", 0.1444, 0.25, 0.5664]], "relaxed_in": "r²SCAN", "starting_structure": "a measured one from the Crystallography Open Database"}, "ground_state": {"method": "r²SCAN", "program": "dft", "energy_above_hull_meV_per_atom": 0, "magnetic_order": "none"}, "notes_on_the_results": {"notes": ["By Löwdin's projections in the DFT code, Pt's d orbitals hold 9.33 electrons, and dxy + dx²−y² − (dxz + dyz)/2 − dz² is 0.00, with z along the axis of Vzz. These counts move charge from anions to cations, so they compare only between sites with like neighbours, and to about 0.03 electron. A positive imbalance makes Vzz more positive, but uneven p orbitals, which aren't counted, often outweigh it.", "The gradient at Pt is what is left of large parts that cancel.", "At Sr and Cd, a coarser mesh of k-points may change the gradient by up to a quarter, or by 0.04 × 10²¹ V/m² where it is small.", "Where the asymmetry is near 1, Vzz's sign and axis say little."]}, "run_times": {"this_property": ["r²SCAN single point with electric field gradients (12 atoms, 600 k-points): 3.8 min on 4 vCPUs (Intel Xeon).", "r²SCAN single point with electric field gradients on a coarser k-mesh as a check (12 atoms, 320 k-points): 44 s on 4 vCPUs (Intel Xeon).", "r²SCAN single point (12 atoms, 320 k-points): 19 s on 16 vCPUs (AMD EPYC).", "Together these used 23 vCPU-minutes."]}}